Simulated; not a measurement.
{"formula": "Mg4Se3S", "space_group": "Pmn2_1", "property": "lattice thermal conductivity", "of": {"temperature_K": 300}, "method": {"name": "the phonons' Boltzmann equation with three-phonon, four-phonon and isotope scattering, and wave-like tunnelling between branches, on forces from r²SCAN+rVV10", "program": "The DFT code, phono3py 4.13 and FourPhonon 1.3, with our own scripts for the force constants", "known_error": "In our test of r²SCAN near 300 K on 44 crystals that are bonded in three dimensions, it lay typically 13% above single crystals' measured values and 50% above polycrystals', and one in ten was off by a factor of 2."}, "notes": ["Se and S are ordered here on sites with like surroundings, over which a real sample may mix them at random. The conductivity is the ordered model's. Scattering by disorder is left out, so the disordered alloy's may be several times lower, above all where it mixes unlike masses.", "The conductivity is a mean over directions, for the perfect lattice as it is at 0 K, whether or not that survives to this temperature.", "The force constants were fitted to the forces in 86 randomly displaced supercells, with Born charges found by perturbation theory with r²SCAN.", "The strongest bonds set the cubic forces' share, which says little of a loosely held atom.", "The carriers' medians are weighted by the heat that each mode carries, and that of the free path needn't be the product of the other two. These medians follow whichever modes still carry the heat, so more scattering can raise them.", "Branches are counted from the lowest at each wavevector.", "The phonons' mesh has 441 wavevectors, and a listed mode's share of the heat is that of all its equivalent wavevectors together. The modes nearest Γ also stand for the longer waves that the mesh misses, so their shares, and those of the lowest frequencies, depend on the mesh.", "Tunnelling between branches is in the conductivity, and is left out of the shares of the heat and of the medians.", "The grains' walls are taken to scatter every phonon. The values by axis within one grain have the bulk crystal's tunnelling.", "An element's sites are numbered in the order in which the structure lists them.", "Wavevectors q are in the reciprocal axes of the conventional cell.", "The remaining notes are on the crystal's structure and ground state.", "The gap in r²SCAN+rVV10 is typically 20 to 30% too narrow, by our tests."], "caution": "The crystal's structure or ground state is in some doubt; see the notes after the results.", "values": {"conductivity_W_per_m_K": 11, "conductivity_by_axis_W_per_m_K": {"a": 11, "b": 10, "c": 13}, "isotopically_pure_conductivity_W_per_m_K": 12, "conductivity_in_100_nm_grains_W_per_m_K": 5.5, "conductivity_by_axis_within_one_100_nm_grain_W_per_m_K": {"a": 5.2, "b": 5.0, "c": 6.4}, "frequency_below_which_heat_is_carried_in_100_nm_grains_cm-1": {"50%": 62, "90%": 120}, "percent_of_heat_by_the_lowest_three_branches_in_100_nm_grains": 47, "lattice_thermal_diffusivity_mm2_per_s": 7.6, "isochoric_heat_capacity_MJ_per_m3_K": 1.5, "heat_carriers": {"median_free_path_nm": 120, "median_speed_km_per_s": 2.2, "median_lifetime_ps": 54, "percent_of_heat_capacity_that_carries_half_the_heat": 1.4}, "frequency_below_which_heat_is_carried_cm-1": {"50%": 46, "90%": 102}, "percent_of_heat_by_frequency_cm-1": {"0 to 40": 37, "40 to 60": 31, "60 to 80": 13, "80 to 100": 8, "100 to 120": 6, "120 to 140": 3, "over 140": 2}, "percent_of_heat_by_branch": {"1": 22, "2": 26, "3": 22, "4": 5, "5": 3, "6": 2, "7 to 48": 21}, "modes_that_carry_the_most_heat": [{"branch": 3, "at": "q = (1/7, 1/7, 1/9)", "equivalent_wavevectors": 8, "frequency_cm-1": 51, "speed_km_per_s": 4.6, "lifetime_ps": 59, "percent_of_heat": 3.0}, {"branch": 3, "at": "q = (0, 0, 1/9)", "equivalent_wavevectors": 2, "frequency_cm-1": 31, "speed_km_per_s": 5.5, "lifetime_ps": 140, "percent_of_heat": 2.8}, {"branch": 3, "at": "q = (1/7, 0, 1/9)", "equivalent_wavevectors": 4, "frequency_cm-1": 39, "speed_km_per_s": 4.8, "lifetime_ps": 86, "percent_of_heat": 2.5}, {"branch": 3, "at": "q = (0, 1/7, 1/9)", "equivalent_wavevectors": 4, "frequency_cm-1": 42, "speed_km_per_s": 4.8, "lifetime_ps": 75, "percent_of_heat": 2.4}, {"branch": 3, "at": "q = (1/7, 1/7, 0)", "equivalent_wavevectors": 4, "frequency_cm-1": 43, "speed_km_per_s": 4.7, "lifetime_ps": 76, "percent_of_heat": 2.3}, {"branch": 3, "at": "q = (0, 1/7, 0)", "equivalent_wavevectors": 2, "frequency_cm-1": 33, "speed_km_per_s": 4.9, "lifetime_ps": 100, "percent_of_heat": 2.2}, {"branch": 3, "at": "q = (1/7, 0, 0)", "equivalent_wavevectors": 2, "frequency_cm-1": 29, "speed_km_per_s": 4.9, "lifetime_ps": 120, "percent_of_heat": 2.1}, {"branch": 2, "at": "q = (1/7, 0, 1/9)", "equivalent_wavevectors": 4, "frequency_cm-1": 22, "speed_km_per_s": 3.0, "lifetime_ps": 160, "percent_of_heat": 1.8}], "heat_capacity_weighted_anharmonic_linewidth_percent_of_frequency": 0.85, "cubic_forces_at_classical_thermal_displacements_percent_of_harmonic": 21, "four_phonon_percent_of_heat_carrying_phonons_scattering": 12, "tunnelling_percent_of_conductivity": 1}, "structure": {"cell": {"a": 8.323, "b": 7.207, "c": 6.699}, "sites": [["Mg", "2a", 0, 0.1541, 0], ["Mg", "2a", 0, 0.8302, 0.4823], ["Mg", "4b", 0.2429, 0.6712, 0.0006], ["Se", "2a", 0, 0.163, 0.6161], ["Se", "4b", 0.2492, 0.3322, 0.1167], ["S", "2a", 0, 0.8316, 0.1162]], "relaxed_in": "r²SCAN+rVV10", "starting_structure": "a calculated one from the Alexandria database"}, "ground_state": {"method": "r²SCAN+rVV10", "program": "dft", "energy_above_hull_meV_per_atom": 29, "magnetic_order": "none"}, "notes_on_the_results": {"notes": ["The conductivity would be 14% higher without four-phonon scattering, and 1% lower in the relaxation-time approximation.", "Our own correction for the longest sound waves, which phono3py's mesh samples poorly, gives 12% of the conductivity.", "By the fitted force constants, the lowest optical mode at Γ is 58 cm⁻¹, moving the atoms mostly along a, with 76% of its kinetic energy on Se (73% on Se2) and 23% on Mg (11% on Mg1 and 11% on Mg2); and the lowest mode of the waves that double the cell, at q = (0, 1/2, 0), is 42 cm⁻¹, moving the atoms mostly along a, with 69% of its kinetic energy on Se (53% on Se2 and 16% on Se1) and 25% on Mg.", "A separate calculation of its harmonic spectrum, by frozen waves, found no imaginary mode at its own wavevectors.", "The remaining notes are on the crystal's structure and ground state.", "Learned potentials relaxed some other structures of this formula and put them higher, and DFT didn't calculate them, so one may still be lower."]}, "run_times": {"this_property": ["Drawing of randomly displaced supercells: 2 s on 4 vCPUs (Intel Xeon).", "r²SCAN+rVV10 single point, 90 runs: from 10 s (64 atoms, 4 k-points) to 65 s (80 atoms, 6 k-points) on 16 vCPUs, summing to 33 min.", "r²SCAN DFPT permittivity and Born charges with their ground state (16 atoms, 24 k-points, further k-points of its own for the field's response): 23 s on 16 vCPUs (AMD EPYC).", "phono3py and FourPhonon, phonon Boltzmann transport with three-phonon scattering and randomly sampled four-phonon processes, after a fit of force constants to given forces (16 atoms, 441 three-phonon q-points): 3.1 min on 16 vCPUs (Intel Xeon).", "Together these used 9.6 vCPU-hours."]}}